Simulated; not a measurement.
{"material": "I4/mcm Mo₂B(001) on P4/mmm TiAl(001)", "family": "joints between two conductors", "design": {"substrate": "TiAl", "film": "Mo2B", "fit": 1}, "method": "One abrupt interface between two stoichiometric slabs in vacuum, at 0 K, with the film strained to the substrate. Indices are on the axes of each space group's standard setting. Each crystal was relaxed beforehand in r²SCAN+rVV10 in VASP. The learned potential PET-MAD ranked its faces and endings, and with D3 chose the arrangement, and but for magnetic metals and some other magnets set the film's thinning and inner displacements and each slab's far face, which DFT holds as they are. r²SCAN+rVV10 in our DFT code (PAW, 480 eV, dipole correction) relaxed up to 6 Å on each side of the interface, and the same atoms of each slab alone, for up to three pairs of endings. The values are those of the pair with the highest work of separation less the cost of its two cuts, which is the potential's less what the bare slabs gain in DFT.", "check_against_measurements": {"summary": "The works were compared with published values for 30 pairs. The 6 pairs of solid elements, whose values rest on estimated surface energies, were 0.27 J/m² off (root mean square), but the 24 of a metal on a carbide, nitride or boride, mostly measured as liquid drops and then raised by 28% (the median by which the solid metals' calculated surface energies exceed their liquids' measured surface tensions), were 1.3 J/m² too high on average, and their differences hardly beat predicting none (1.15 against 1.26 J/m²). The work functions of 41 faces, nearly all of elements, were 0.31 eV off, and 0.11 eV too low on average. Works between other compounds, and the distance, are unchecked. About a fifth of the library was added after this comparison: most of its magnets, ordered alloys and semimetals, every crystal of over 24 atoms, and those with Pr, Nd or a noble gas.", "properties": {"work of separation": {"bar": "missed, with an error in a change of 1.18 J/m², against a bar of 0.45 and 1.44 for predicting no change", "least_change_taken_as_resolved": "1.45 J/m²"}, "contact potential": {"bar": "missed, with an error in a change of 0.41 eV, against a bar of 0.30 and 0.82 for predicting no change", "least_change_taken_as_resolved": "0.45 eV"}}}, "warnings": ["Nothing tests how far the two crystals would react in time, or whether this interface could be grown. Other faces, endings or oxygen contents can give very different values."], "substrate": {"formula": "TiAl", "space_group": "P4/mmm", "lattice_lengths_A": [2.806, 2.806, 4.061], "face": "(001)", "cells_in_the_ending": 1, "outer_planes_before_relaxing": "Ti, Al at 2.0 Å", "on_the_relaxed_bare_face": "each element's outermost atom lies at a depth of 0.0 Å for Ti and 1.9 Å for Al", "bare_work_function_eV": 4.7}, "film": {"formula": "Mo2B", "space_group": "I4/mcm", "lattice_lengths_A": [5.533, 5.533, 4.753], "face": "(001)", "cells_in_the_ending": 1, "outer_planes_before_relaxing": "B₂, Mo₄ at 1.2 Å, B₂ at 2.4 Å", "on_the_relaxed_bare_face": "each element's outermost atom lies at a depth of 0.0 Å for B and 0.7 Å for Mo", "note": "The lattice lengths are the unstrained crystal's, and the bare levels the strained film's.", "bare_work_function_eV": 5.17}, "fit": "1 cell of Mo₂B(001) on 4 of TiAl(001), with [100] along [100], in 31.5 Å² and 54 atoms; the film is strained by +1.4% and +1.4% in the plane and −1.1% along its normal", "values": {"work_of_separation_J_per_m2": 5.93, "shortest_distance_across_A": 2.42, "contact_potential_eV": 0.47}, "standard_errors": {"work_of_separation_J_per_m2": 0.11, "contact_potential_eV": 0.15, "shortest_distance_across_A": 0.07}, "definitions": {"work_of_separation_J_per_m2": "The energy to part the interface into two relaxed slabs, with the film still strained.", "shortest_distance_across_A": "The shortest distance between an atom of the substrate and one of the film.", "contact_potential_eV": "The film's work function less the substrate's, on the bare faces that join.", "standard_errors": "Rough allowances for tied endings, a field in a slab, charge in r²SCAN's bands or a semimetal's gap on the k-mesh. They aren't statistical, and leave out the method's own error."}, "search": ["the learned potential PET-MAD, with D3's dispersion, relaxed 48 placings of 6 pairs of endings, and has a work of separation of 6.04 J/m² for this one", "TiAl ends, before relaxing and in one cell of its face, in Ti, Al at 2.0 Å", "Mo₂B ends, before relaxing and in one cell of its face, in B₂, Mo₄ at 1.2 Å, B₂ at 2.4 Å"], "other_endings": ["in the same DFT with Mo₂B ending in Mo₄, B₂ at 1.2 Å, Mo₄ at 2.4 Å, which ranks 0.22 J/m² behind: contact potential +0.17 eV and work of separation 5.71 J/m², with a bare work function of 4.87 eV for Mo₂B and Mo–Ti nearest across (its joined cell's furthest atom, of Ti, moved 0.23 Å)", "in the same DFT with Mo₂B ending in B, Mo₄ at 1.2 Å, B₂ at 2.4 Å (the cut goes through a plane of B₂, and leaves it partly filled, with B), which ranks 0.70 J/m² behind: contact potential +0.32 eV and work of separation 5.25 J/m², with a bare work function of 5.02 eV for Mo₂B and B–Ti nearest across (its joined cell's furthest atom, of Ti, moved 0.70 Å)", "another pair of endings ties with the first, in this ranking or in the potential's alone, so its values could have come first"], "bonding": "shortest distance across 2.42 Å (B–Ti, the film's atom first); contacts within 1.17 times their covalent radii and 0.7 Å of both atoms' shortest: B–Ti 25.4 per nm² at 2.42–2.44 Å, Mo–Ti 38.1 per nm² at 2.58–3.09 Å", "structure": {"cell_A": [[5.612, 0.0, 0.0], [0.0, 5.612, 0.0], [0.0, 0.0, 35.84]], "symbols": "Al Ti Al Ti Al Ti Al Ti Al Ti Al Ti Al Ti Al Ti Al Ti Al Ti Al Ti Al Ti Mo Mo Mo Mo B B Mo Mo Mo Mo B B Mo Mo Mo Mo B B Mo Mo Mo Mo B B Mo Mo Mo Mo B B", "substrate_atoms": 24, "positions_from_the_learned_potential_A": [[1.4, 1.4, 7.04], [5.61, 0.0, 8.95], [1.4, 1.4, 10.99], [5.6, 5.6, 13.0], [1.4, 1.4, 14.99], [5.26, 5.28, 17.2], [1.4, 4.21, 7.04], [5.61, 2.81, 8.95], [1.4, 4.21, 10.99], [0.01, 2.8, 13.0], [1.4, 4.21, 15.04], [0.33, 2.45, 17.2], [4.21, 1.4, 7.04], [2.8, 0.0, 8.95], [4.21, 1.4, 10.99], [2.79, 0.01, 13.0], [4.21, 1.4, 15.04], [2.47, 0.34, 17.2], [4.21, 4.21, 7.04], [2.8, 2.81, 8.95], [4.21, 4.21, 10.99], [2.81, 2.82, 13.0], [4.21, 4.21, 14.99], [3.15, 3.13, 17.2], [2.24, 2.45, 28.8], [0.55, 0.33, 28.8], [3.15, 5.05, 28.8], [5.26, 3.35, 28.8], [1.4, 4.2, 27.51], [4.2, 1.4, 28.13], [5.12, 5.22, 26.56], [3.29, 3.19, 26.56], [0.38, 2.31, 26.56], [2.41, 0.48, 26.56], [4.21, 1.4, 25.18], [1.4, 4.2, 25.58], [2.3, 2.4, 24.2], [0.49, 0.39, 24.2], [3.21, 5.11, 24.21], [5.21, 3.3, 24.2], [1.4, 4.2, 22.83], [4.21, 1.4, 23.23], [5.11, 5.2, 21.87], [3.3, 3.21, 21.87], [0.41, 2.31, 21.87], [2.39, 0.49, 21.87], [4.21, 1.4, 20.52], [1.4, 4.2, 20.82], [2.31, 2.36, 19.54], [0.49, 0.43, 19.54], [3.24, 5.11, 19.54], [5.17, 3.3, 19.54], [1.4, 4.2, 18.44], [4.21, 1.4, 18.59]], "relaxed_positions_A": [[1.4, 1.4, 7.04], [5.61, 0.0, 8.95], [1.4, 1.4, 10.99], [5.6, 5.6, 13.0], [1.4, 1.4, 15.02], [5.29, 5.29, 17.24], [1.4, 4.21, 7.04], [5.61, 2.81, 8.95], [1.4, 4.21, 10.99], [0.01, 2.8, 13.0], [1.4, 4.21, 15.06], [0.32, 2.48, 17.24], [4.21, 1.4, 7.04], [2.8, 0.0, 8.95], [4.21, 1.4, 10.99], [2.8, 0.01, 13.0], [4.21, 1.4, 15.06], [2.48, 0.32, 17.24], [4.21, 4.21, 7.04], [2.8, 2.81, 8.95], [4.21, 4.21, 10.99], [2.81, 2.81, 13.0], [4.21, 4.21, 15.02], [3.13, 3.13, 17.24], [2.24, 2.45, 28.84], [0.55, 0.34, 28.85], [3.15, 5.05, 28.84], [5.26, 3.36, 28.85], [1.4, 4.21, 27.55], [4.2, 1.4, 28.17], [5.12, 5.22, 26.61], [3.29, 3.19, 26.61], [0.38, 2.31, 26.61], [2.41, 0.48, 26.6], [4.21, 1.4, 25.23], [1.4, 4.2, 25.63], [2.3, 2.4, 24.25], [0.49, 0.4, 24.25], [3.21, 5.11, 24.25], [5.21, 3.3, 24.25], [1.4, 4.21, 22.92], [4.21, 1.4, 23.25], [5.13, 5.18, 21.91], [3.28, 3.23, 21.91], [0.42, 2.33, 21.91], [2.38, 0.47, 21.91], [4.21, 1.4, 20.57], [1.4, 4.21, 20.76], [2.33, 2.35, 19.58], [0.47, 0.45, 19.58], [3.26, 5.14, 19.58], [5.16, 3.28, 19.58], [1.4, 4.21, 18.54], [4.21, 1.4, 18.6]], "largest_force_eV_per_A": 0.053}, "run_times": ["structure search with the learned potential PET-MAD and D3 (54 atoms): 103 s on 16 vCPUs (Intel Xeon).", "r²SCAN+rVV10 relaxation of a slab in our DFT code, 7 runs (24 to 54 atoms): 34 to 254 s each on 16 vCPUs (Intel Xeon).", "r²SCAN+rVV10 single point of a slab in our DFT code, 7 runs (24 to 54 atoms): 21 to 139 s each on 16 vCPUs (AMD EPYC, Intel Xeon)."]}